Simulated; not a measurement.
{"formula": "Sr2Au3Zn5", "space_group": "Ibam", "property": "plasma frequency and Fermi velocity", "method": {"name": "r²SCAN", "program": "The DFT code and BoltzTraP2 26.3.1", "known_error": "In our tests on 28 metals, its plasma frequencies missed the measured ones by 13% in the median and were mostly too high, most of all in the magnets Fe and FeSn, at 1.7 and 2.6 times the measured."}, "notes": ["BoltzTraP2 interpolated the bands from 5067 irreducible k-points. The sums over the Fermi surface are at 300 K, without spin–orbit coupling. The plasma frequency is Drude's, unscreened. All electrons are taken to have one mean free path λ, which isn't calculated. Correlations that make electrons heavier are left out."], "values": {"plasma_frequency_eV": 4.5, "rms_fermi_velocity_1e5_m_per_s": 6.23, "resistivity_times_mean_free_path_1e-16_ohm_m2": 16.7, "lowest_plasma_frequency_eV": 4.05, "highest_plasma_frequency_eV": 4.94, "resistivity_times_mean_free_path_along_best_axis_1e-16_ohm_m2": 13.5, "resistivity_times_mean_free_path_along_worst_axis_1e-16_ohm_m2": 21.8}, "structure": {"cell": {"a": 10.646, "b": 12.513, "c": 6.276}, "sites": [["Sr", "8j", 0.2345, 0.1258, 0], ["Au", "4a", 0, 0, 0.25], ["Au", "8j", 0.1485, 0.3844, 0], ["Zn", "4b", 0.5, 0, 0.25], ["Zn", "8g", 0, 0.2738, 0.25], ["Zn", "8j", 0.1096, 0.8606, 0]], "relaxed_in": "r²SCAN", "starting_structure": "a calculated one from the Alexandria database"}, "ground_state": {"method": "r²SCAN", "program": "dft", "energy_above_hull_meV_per_atom": 17, "magnetic_order": "none"}, "notes_on_the_results": {"notes": ["The plasma frequency is 4.94 eV along c, 4.47 along b and 4.05 along a, with a root mean square of 4.50. On their own k-mesh, these sums have 0.42 states per eV and atom at the Fermi level.", "The resistivity times λ is 13.5 × 10⁻¹⁶ Ω m² along c, 16.8 along b and 21.8 along a, with a harmonic mean of 16.7."]}, "run_times": {"this_property": ["r²SCAN single point with band energies, 17 runs (20 atoms, 144 k-points): from 22 s (bands at 38 k-points) to 2.9 min (bands at 845 k-points) on 16 vCPUs, summing to 30 min.", "BoltzTraP2, band interpolation and Boltzmann transport, 5 runs (20 atoms, 8 bands): from 4 s (38 irreducible k-points) to 21 s (1,718 irreducible k-points) on 4 vCPUs (AMD EPYC), summing to 43 s.", "BoltzTraP2, band interpolation and Boltzmann transport (20 atoms, 8 bands, 5,067 irreducible k-points): 81 s on 32 vCPUs (Intel Xeon).", "Together these used 8.7 vCPU-hours."]}}